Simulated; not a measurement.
{"material": "ZrO2 with La on 6.25% of the cation sites and compensating vacancies on 1.56% of the O sites, as a (001) film at -2% biaxial strain", "wanted": "its permittivity, stiffness and piezoelectric constants", "series": ["Fluorite oxides with 2 La on cation sites and 1 anion vacancy, in a cell of 32 formula units, as a (001) film at -2% strain: the host changes", "ZrO2 with 2 X on cation sites and 1 anion vacancy, in a cell of 32 formula units, as a (001) film at -2% strain: the element X changes", "ZrO2 with 2 La on cation sites and 1 anion vacancy, in a cell of 32 formula units, as a (001) film: the strain changes", "ZrO2 with 2n La on cation sites and n anion vacancies, in a cell of 32 formula units, as a (001) film at -2% strain: the number n changes"], "method": "Plane-wave PAW DFT in our DFT code, at 0 K, in a neutral periodic cell of 32 formula units, Zr30La2O63, with a smooth cutoff centred at 570 eV (510 in HSE06). Structures were searched with the learned potential PET-MAD, and relaxed on the forces of r²SCAN+rVV10. The cations are in one fixed quasi-random arrangement. Vacancies and guest anions are on the lowest sites that a search of each stress-free phase found. The search for the tetragonal phase leans against forms in which Hf and Zr lose their eighth bond, so such a form can lie lower. The film is a bulk cell with no surfaces, whose plane is held at this strain from the same composition's stress-free polar phase (positive is tensile). It can stretch and shear out of that plane. The other phases are clamped to that plane, each in the lowest of the orientations that fit it best. One that wasn't found may last in an orientation that fits less well. Values in r²SCAN, PBEsol and LDA are each relaxed again in that functional, on its own lattice. Gaps are between the last filled and the first empty level on four k-points that include Γ, after a search for lower electronic states, and HSE06's are on the r²SCAN+rVV10 structures. Optical permittivities and Born charges are by perturbation theory, on k-points that our DFT code refines. The ions' harmonic response, the stiffness and the Berry phases are by finite differences on the k-point (¼, ¼, ¼).", "definitions": "Permittivities are relative and at fixed strain, stiffnesses are at fixed field, and piezoelectric constants are the proper ones. All are those of one domain, with no part from moving walls, hopping defects or a change of phase. Axes 1, 2 and 3 are x, y and z, which lie along or near each cell's a, b and c. In the polar phase a is the long axis, and c points along the polarisation as counted from the fluorite structure. The tetragonal phase has a cell like the fluorite's, and its fourfold axis is that of its largest shift, which is usually a. d33f is along the normal of the film, with the plane across it clamped. A mean is a third of the trace. Stiffnesses are the slopes of the stress in the strained state, and C13 is that of σ3. The effective polar frequency is that at which one vibration with all the Born charges' strength would give the ions' part of the permittivity. The shifts are means along axis 3, for a field or a strain along it, and linearity is tested only there. Coordinations are Hoppe's effective ones.", "known_errors": ["Mean errors of r²SCAN+rVV10 against measurements at room temperature, with marks that were set beforehand: monoclinic and polar fluorites' static permittivity, 17% on 4 values (mark 25%); bulk yttria-stabilised zirconia's static permittivity, 21% on 4 values (mark 20%) and 44% on 1 change with doping, which misses; doped tetragonal and cubic films' static permittivity, 41% on 6 values (mark 25%), which misses; yttria-stabilised zirconia's optical permittivity, 9% on 1 value (mark 10%).", "For HfO2 and its alloys alone, the sizes were off by these amounts: static permittivity −31 to +145% (8 values).", "For ZrO2 and its alloys alone, the sizes were off by these amounts: static permittivity −11 to +27% (6 values); optical permittivity +9% (1 value).", "Laboratories differ by up to about half on these permittivities. Stiffnesses, piezoelectric constants, strained films and uncompensated vacancies weren't checked against measurements.", "Against denser k-meshes, in one or two doped cells, the semilocal permittivities, stiffnesses and e33 moved by 0.2% at most, and the shears' e by under 2%, but the one k-point splits tetragonal HfO2's two equal principal values by up to 6%.", "In 16 polar cells VASP, along our DFT code's patterns of shifts, differed on average by 2.9% in the ions' part of ε33, 3.7% in e33 and 0.6% in C33.", "In 3 doped hafnias, the standard deviation between two or three quasi-random arrangements was 0 to 2% in the monoclinic phase's mean static permittivity, 1 to 5% in the polar one's, 18 to 39% in the tetragonal one's and 7 to 43% in e33.", "In 5 doped zirconias, the standard deviation between two or three quasi-random arrangements was 0 to 1% in the monoclinic phase's mean static permittivity, 1 to 10% in the polar one's, 2 to 7% in the tetragonal one's and 3 to 32% in e33."], "doubts": ["Some of these results are doubtful; see the notes after them."], "phases": {"polar orthorhombic (Pca2₁)": {"mean_static_permittivity": {"r²SCAN+rVV10": 26.0, "r²SCAN": 25.8, "PBEsol": 26.4, "LDA": 25.4}, "static_permittivity_normal_to_the_film": {"r²SCAN+rVV10": 32.2, "r²SCAN": 30.4, "PBEsol": 30.4, "LDA": 29.9}, "static_permittivity_11_22_33": {"r²SCAN+rVV10": [21.0, 24.8, 32.2], "r²SCAN": [21.5, 25.5, 30.4], "PBEsol": [22.0, 26.7, 30.4], "LDA": [20.8, 25.5, 29.9]}, "mean_optical_permittivity": {"r²SCAN+rVV10": 5.03, "r²SCAN": 5.0, "PBEsol": 5.48, "LDA": 5.47}, "e33_C_per_m2": {"r²SCAN+rVV10": -0.92, "r²SCAN": -0.81, "PBEsol": -1.05, "LDA": -1.44}, "e31_C_per_m2": {"r²SCAN+rVV10": -1.2, "r²SCAN": -1.06, "PBEsol": -0.74, "LDA": -0.43}, "e32_C_per_m2": {"r²SCAN+rVV10": -2.55, "r²SCAN": -2.09, "PBEsol": -1.95, "LDA": -1.97}, "e15_C_per_m2": {"r²SCAN+rVV10": -0.04, "r²SCAN": -0.09, "PBEsol": -0.05, "LDA": 0.02}, "e24_C_per_m2": {"r²SCAN+rVV10": 0.84, "r²SCAN": 0.83, "PBEsol": 0.87, "LDA": 0.92}, "d33f_pm_per_V": {"r²SCAN+rVV10": -2.61, "r²SCAN": -2.28, "PBEsol": -2.97, "LDA": -3.91}, "C11_C22_C33_GPa": {"r²SCAN+rVV10": [395, 340, 380], "r²SCAN": [388, 352, 384], "PBEsol": [386, 342, 373], "LDA": [410, 357, 388]}, "C23_C13_C12_GPa": {"r²SCAN+rVV10": [141, 134, 167], "r²SCAN": [139, 127, 166], "PBEsol": [136, 132, 171], "LDA": [142, 148, 186]}, "C44_C55_C66_GPa": {"r²SCAN+rVV10": [80, 81, 124], "r²SCAN": [82, 81, 120], "PBEsol": [78, 80, 117], "LDA": [82, 86, 124]}, "gap_eV": {"r²SCAN+rVV10": 3.93, "r²SCAN": 3.95, "PBEsol": 3.44, "LDA": 3.43, "HSE06": 5.0}, "lattice_constants_A": {"r²SCAN+rVV10": [5.194, 4.985, 5.2], "r²SCAN": [5.211, 4.997, 5.213], "PBEsol": [5.179, 4.975, 5.189], "LDA": [5.134, 4.941, 5.153]}, "what_explains_them_in_r²SCAN+rVV10": {"angles_deg": [89.8, 90.0, 90.0], "volume_per_cation_site_A3": 33.66, "density_g_per_cm3": 6.201, "by_element": {"La": {"coordination": 6.5, "bond_A": 2.386, "bader_charge_e": 2.13, "mean_born_charge_e": 4.34, "shift_against_O_pm_per_MV_per_cm": 1.72, "shift_against_O_pm_per_percent_of_strain": -1.33}, "Zr": {"coordination": 6.6, "bond_A": 2.13, "bader_charge_e": 2.68, "mean_born_charge_e": 5.36, "shift_against_O_pm_per_MV_per_cm": 1.27, "shift_against_O_pm_per_percent_of_strain": -0.79}, "O": {"coordination": 3.3, "bond_A": 2.133, "bader_charge_e": -1.34, "mean_born_charge_e": -2.69}}, "mean_stress_in_the_plane_GPa": -8.6, "anions'_mean_polar_shift_A": 0.295, "vacancies'_and_guest_anions'_sites": [{"what": "anion vacancy", "bonded_sites": ["La", "Zr", "Zr"], "nearest_dopant_A": 2.0}], "effective_polar_frequency_per_cm": 297, "ions'_part_of_the_permittivity_33": {"linear": 27.2, "between fields of ±1 MV/cm": 29.9}, "with_the_ions_clamped": {"e33_C_per_m2": 0.64, "C33_GPa": 423}, "ions'_part_of_e33_C_per_m2": {"linear": -1.55, "between strains of ±0.5%": -1.52}}}, "tetragonal (P4₂/nmc)": {"orientation": "It has its fourfold axis along the film's normal.", "mean_static_permittivity": {"r²SCAN+rVV10": 68.9, "r²SCAN": 50.5, "PBEsol": 62.9, "LDA": 39.7}, "static_permittivity_normal_to_the_film": {"r²SCAN+rVV10": 20.5, "r²SCAN": 20.9, "PBEsol": 22.0, "LDA": 22.0}, "static_permittivity's_principal_values": {"r²SCAN+rVV10": [20.4, 51.1, 135.2], "r²SCAN": [20.8, 44.3, 86.2], "PBEsol": [22.0, 50.9, 115.7], "LDA": [21.9, 43.4, 53.9]}, "mean_optical_permittivity": {"r²SCAN+rVV10": 5.03, "r²SCAN": 4.98, "PBEsol": 5.5, "LDA": 5.53}, "gap_eV": {"r²SCAN+rVV10": 4.48, "r²SCAN": 4.53, "PBEsol": 3.97, "LDA": 3.84, "HSE06": 5.61}, "lattice_constants_A": {"r²SCAN+rVV10": [5.194, 4.985, 5.255], "r²SCAN": [5.211, 4.997, 5.298], "PBEsol": [5.179, 4.975, 5.233], "LDA": [5.134, 4.941, 5.159]}, "share_of_Hf_and_Zr_with_eight_bonds_of_those_that_vacancies_allow": {"r²SCAN+rVV10": 0.84, "r²SCAN": 0.53, "PBEsol": 0.76, "LDA": 0.95}, "what_explains_them_in_r²SCAN+rVV10": {"angles_deg": [89.9, 89.1, 90.0], "volume_per_cation_site_A3": 34.01, "density_g_per_cm3": 6.137, "by_element": {"La": {"coordination": 7.2, "bond_A": 2.411, "bader_charge_e": 2.14, "mean_born_charge_e": 4.29, "shift_against_O_pm_per_MV_per_cm": 0.79}, "Zr": {"coordination": 6.5, "bond_A": 2.141, "bader_charge_e": 2.69, "mean_born_charge_e": 5.41, "shift_against_O_pm_per_MV_per_cm": 0.6}, "O": {"coordination": 3.3, "bond_A": 2.149, "bader_charge_e": -1.35, "mean_born_charge_e": -2.71}}, "mean_stress_in_the_plane_GPa": -3.5, "anions'_mean_tetragonal_shift_along_a_b_c_A": [0.03, 0.03, 0.26], "vacancies'_and_guest_anions'_sites": [{"what": "anion vacancy", "bonded_sites": ["La", "Zr", "Zr", "Zr"], "nearest_dopant_A": 2.1}], "effective_polar_frequency_per_cm": 170, "ions'_part_of_the_permittivity_33": {"linear": 15.7, "between fields of ±1 MV/cm": 15.7}}}, "monoclinic (P2₁/c)": {"orientation": "It has its long axis (when stress-free) along the film's normal and its twofold axis in the film's plane.", "mean_static_permittivity": {"r²SCAN+rVV10": 19.7, "r²SCAN": 20.1, "PBEsol": 20.4, "LDA": 19.3}, "static_permittivity_normal_to_the_film": {"r²SCAN+rVV10": 17.3, "r²SCAN": 17.4, "PBEsol": 17.6, "LDA": 16.7}, "static_permittivity's_principal_values": {"r²SCAN+rVV10": [17.0, 20.6, 21.5], "r²SCAN": [17.1, 21.2, 21.9], "PBEsol": [17.4, 21.4, 22.5], "LDA": [16.6, 20.1, 21.3]}, "mean_optical_permittivity": {"r²SCAN+rVV10": 4.91, "r²SCAN": 4.87, "PBEsol": 5.32, "LDA": 5.33}, "gap_eV": {"r²SCAN+rVV10": 4.01, "r²SCAN": 4.03, "PBEsol": 3.51, "LDA": 3.49, "HSE06": 5.06}, "lattice_constants_A": {"r²SCAN+rVV10": [5.194, 4.985, 5.368], "r²SCAN": [5.211, 4.997, 5.409], "PBEsol": [5.179, 4.975, 5.379], "LDA": [5.134, 4.941, 5.323]}, "what_explains_them_in_r²SCAN+rVV10": {"angles_deg": [97.2, 90.1, 90.0], "volume_per_cation_site_A3": 34.47, "density_g_per_cm3": 6.055, "by_element": {"La": {"coordination": 6.0, "bond_A": 2.35, "bader_charge_e": 2.13, "mean_born_charge_e": 4.36, "shift_against_O_pm_per_MV_per_cm": 0.74}, "Zr": {"coordination": 6.5, "bond_A": 2.125, "bader_charge_e": 2.67, "mean_born_charge_e": 5.29, "shift_against_O_pm_per_MV_per_cm": 0.51}, "O": {"coordination": 3.3, "bond_A": 2.129, "bader_charge_e": -1.34, "mean_born_charge_e": -2.66}}, "mean_stress_in_the_plane_GPa": -8.7, "vacancies'_and_guest_anions'_sites": [{"what": "anion vacancy", "bonded_sites": ["La", "Zr", "Zr"], "nearest_dopant_A": 2.0}], "effective_polar_frequency_per_cm": 351, "ions'_part_of_the_permittivity_33": {"linear": 12.6, "between fields of ±1 MV/cm": 12.6}}}}, "changes": {"from": "ZrO2 with La on 6.25% of the cation sites and compensating vacancies on 1.56% of the O sites, as a (001) film at 0% biaxial strain", "the polar phase's static permittivity normal to the film": {"r²SCAN+rVV10": 3.3, "r²SCAN": 0.6, "PBEsol": 0.6, "LDA": 1.8, "methods_agree_on_the_sign": "yes"}, "the polar phase's e33, in C/m²": {"r²SCAN+rVV10": 0.75, "r²SCAN": 0.67, "PBEsol": 0.52, "LDA": 0.39, "methods_agree_on_the_sign": "yes"}, "the polar phase's d33 with its plane clamped, in pm/V": {"r²SCAN+rVV10": 2.26, "r²SCAN": 2.0, "PBEsol": 1.72, "LDA": 1.38, "methods_agree_on_the_sign": "yes"}, "the monoclinic phase's static permittivity normal to the film, with its long axis (when stress-free) along the film's normal and its twofold axis in the film's plane": {"r²SCAN+rVV10": -0.2, "r²SCAN": -0.4, "PBEsol": -0.3, "LDA": -0.2, "methods_agree_on_the_sign": "too close to tell"}}, "r²SCAN+rVV10_structure_of_the_polar_phase": {"cell_A": [[10.388, 0.0, 0.0], [0.0, 9.97, 0.0], [0.002, 0.041, 10.401]], "fractional_positions": {"La": "0.9909 0.0016 0.9896; 0.7518 0.5122 0.7505", "Zr": "0.9840 0.9895 0.5017; 0.0213 0.7521 0.7448; 0.0190 0.7584 0.2479; 0.9872 0.4876 0.9984; 0.9850 0.4868 0.4981; 0.0130 0.2608 0.7476; 0.0185 0.2624 0.2551; 0.7615 0.9807 0.7422; 0.7677 0.9934 0.2550; 0.7379 0.7662 0.0161; 0.7352 0.7606 0.4914; 0.7673 0.4884 0.2533; 0.7340 0.2597 0.0056; 0.7350 0.2555 0.5009; 0.4855 0.9919 0.9972; 0.4826 0.9933 0.4964; 0.4960 0.7633 0.7396; 0.5137 0.7596 0.2469; 0.4877 0.4877 0.0061; 0.4868 0.4863 0.5047; 0.5171 0.2521 0.7536; 0.5170 0.2585 0.2527; 0.2592 0.9916 0.7497; 0.2651 0.9921 0.2480; 0.2374 0.7547 0.9992; 0.2331 0.7577 0.4953; 0.2697 0.4840 0.7508; 0.2693 0.4904 0.2539; 0.2352 0.2638 0.0066; 0.2351 0.2573 0.5009", "O": "0.8562 0.8317 0.8634; 0.8798 0.8414 0.6205; 0.8719 0.8528 0.3744; 0.8748 0.8459 0.1328; 0.9533 0.5789 0.8100; 0.8192 0.5865 0.5362; 0.9398 0.5827 0.3024; 0.8070 0.5802 0.0342; 0.8767 0.3335 0.8817; 0.8811 0.3515 0.6222; 0.8685 0.3523 0.3762; 0.8827 0.3595 0.1294; 0.9301 0.0781 0.7768; 0.8069 0.0755 0.5550; 0.9360 0.0898 0.3210; 0.8077 0.0963 0.0855; 0.6159 0.8591 0.8711; 0.6245 0.8888 0.6217; 0.6158 0.8928 0.3741; 0.6295 0.9030 0.1262; 0.5843 0.6460 0.5913; 0.6877 0.6652 0.3079; 0.5695 0.6594 0.0705; 0.6133 0.3800 0.8835; 0.6263 0.3810 0.6224; 0.6214 0.3974 0.3768; 0.6322 0.3958 0.1301; 0.6784 0.1390 0.8329; 0.5671 0.1519 0.5760; 0.6805 0.1602 0.3241; 0.5598 0.1621 0.0726; 0.3648 0.8551 0.8715; 0.3763 0.8566 0.6176; 0.3663 0.8544 0.3703; 0.3868 0.8544 0.1196; 0.4637 0.5854 0.8229; 0.3277 0.5945 0.5772; 0.4375 0.5915 0.3272; 0.3215 0.5890 0.0729; 0.3696 0.3535 0.8763; 0.3830 0.3506 0.6269; 0.3718 0.3545 0.3786; 0.3819 0.3533 0.1293; 0.4301 0.0840 0.8170; 0.3151 0.0898 0.5718; 0.4336 0.0897 0.3208; 0.3167 0.0863 0.0662; 0.1250 0.8788 0.8623; 0.1315 0.8937 0.6194; 0.1179 0.8958 0.3740; 0.1426 0.8841 0.1291; 0.2000 0.6540 0.8164; 0.0712 0.6558 0.5650; 0.1862 0.6592 0.3195; 0.0633 0.6628 0.0605; 0.1234 0.3920 0.8774; 0.1346 0.3939 0.6283; 0.1223 0.3969 0.3777; 0.1348 0.4072 0.1286; 0.1717 0.1498 0.8342; 0.0654 0.1628 0.5639; 0.1879 0.1613 0.3233; 0.0773 0.1759 0.0885"}}, "notes_on_the_results": {"doubts": ["The methods disagree widely on the polar phase's e33, in C/m²: from -1.44 to -0.81.", "In r²SCAN and PBEsol the tetragonal cell has distorted with the cell's own period, and only 53 to 76% of the Hf and Zr that could have eight bonds keep them. That can halve its permittivity. The other methods are in a less distorted form.", "The methods disagree widely on the tetragonal phase's mean static permittivity: from 39.7 to 68.9."]}, "run_times": ["one phase's search with PET-MAD, and its r²SCAN+rVV10 relaxations in our DFT code, 6 runs (95 atoms): 707 to 3,604 s each on 4 vCPUs (AMD EPYC).", "one phase's r²SCAN+rVV10 relaxations in our DFT code as a clamped film, with starts and steps from PET-MAD, 3 runs (95 atoms): 200 to 546 s each on 4 vCPUs (AMD EPYC).", "r²SCAN+rVV10 relaxations and responses to fields and strains, for 3 phases, in our DFT code (95 atoms): 7,748 s on 16 vCPUs (Intel Xeon).", "the phases relaxed again in r²SCAN, in our DFT code, with steps from PET-MAD (95 atoms): 475 s on 8 vCPUs (Intel Xeon).", "r²SCAN relaxations and responses to fields and strains, for 3 phases, in our DFT code (95 atoms): 2,934 s on 16 vCPUs (Intel Xeon).", "the phases relaxed again in PBEsol, in our DFT code, with steps from PET-MAD (95 atoms): 192 s on 8 vCPUs (AMD EPYC).", "PBEsol relaxations and responses to fields and strains, for 3 phases, in our DFT code (95 atoms): 1,899 s on 16 vCPUs (Intel Xeon).", "the phases relaxed again in LDA, in our DFT code, with steps from PET-MAD (95 atoms): 179 s on 8 vCPUs (AMD EPYC).", "LDA relaxations and responses to fields and strains, for 3 phases, in our DFT code (95 atoms): 1,382 s on 16 vCPUs (Intel Xeon).", "HSE06 single points in our DFT code, with a search for lower electronic states (95 atoms): 845 s on 16 vCPUs (Intel Xeon)."]}